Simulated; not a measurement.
{"formula": "Cs2SiS3", "space_group": "C2/m", "property": "orbital make-up of the electronic states", "method": {"name": "r²SCAN+rVV10, with Löwdin's projections of the states", "program": "our DFT code", "known_error": "In our tests on 61 crystals, our DFT code and VASP agreed within 0.05 eV on a centre and 1 point on a share nine times in ten, but another choice of orbitals often changes a share by 10 to 60% of itself, and typically moves a centre by 0.1 eV, or by 0.3 for an early metal's d and 0.7 for a metal's p."}, "notes": ["Our DFT code projects the states on free atoms' orbitals, made orthogonal by Löwdin's method, and our own script averages over energy, so counts and shares are approximate.", "A shell's centre is the mean energy of the middle 80% of its filled states, over all its element's atoms, and its marks are the means around their 10% and 90% points. Its count includes its share of the bonds, so a formally empty shell has one too.", "Energies are from the valence-band top, and states are counted down to −17 eV. A shell may have gaps between its marks, so its centre is a mean and needn't be a level. Weight in a distant band can pull a mark far out, and the centre too.", "The shares of the highest filled and the lowest empty state are means over any states that are degenerate with them. Those within 0.3 eV can differ, since a flatter band nearby can outweigh that state.", "The empty d shell of Cs isn't projected on, so the other atoms' shares take in part of that weight.", "These states are calculated without spin–orbit coupling, which would split Cs 5p.", "The remaining notes are on the crystal's structure and ground state.", "The gap in r²SCAN+rVV10 is typically 20 to 30% too narrow, by our tests."], "caution": "Some of these results are doubtful; see the notes after them.", "values": {"filled_shells": {"Cs 5p": {"electrons_per_atom": 6.0, "centre_eV": -7.52, "lower_mark_eV": -7.8, "upper_mark_eV": -7.2}, "Si 3p": {"electrons_per_atom": 2.2, "centre_eV": null, "lower_mark_eV": null, "upper_mark_eV": -2.4}, "S 3p": {"electrons_per_atom": 4.9, "centre_eV": -1.62, "lower_mark_eV": -5.0, "upper_mark_eV": -0.2}}, "shares_within_0.3_eV_of_the_valence_band_top_percent": {"S 3p": 96, "the rest": 3}, "shares_within_0.3_eV_of_the_conduction_band_bottom_percent": {"S 3p": 27, "Si 3p": 16, "the rest": 57}, "shares_of_the_highest_filled_state_percent": {"S 3p": 98, "the rest": 2}, "shares_of_the_lowest_empty_state_percent": {"S 3p": 22, "Si 3p": 17, "the rest": 61}}, "structure": {"cell": {"a": 13.57, "b": 7.123, "c": 9.83, "beta": 124.89}, "sites": [["Cs", "4i", 0.0782, 0, 0.3569], ["Cs", "4i", 0.2979, 0, 0.1865], ["Si", "4i", 0.3881, 0, 0.8252], ["S", "4g", 0, 0.2734, 0], ["S", "4i", 0.2186, 0, 0.7796], ["S", "4i", 0.392, 0, 0.6174]], "relaxed_in": "r²SCAN+rVV10", "starting_structure": "a calculated one from the Materials Project"}, "ground_state": {"method": "r²SCAN+rVV10", "program": "our DFT code", "energy_above_hull_meV_per_atom": 0, "magnetic_order": "none"}, "notes_on_the_results": {"notes": ["Part of Si 3p lies far down, among the s bands, which pull its lower mark down to −12.3 eV, and can pull its centre too, which comes out at −6.25 eV, so neither is given as a value.", "The highest energy at which Cs 5p holds most of the states is −7.28 eV, and the next band begins 0.80 eV above that.", "The rest of the states lies in shells that aren't named, such as most elements' outer s, or in no orbital, as between the atoms. At the conduction-band bottom it is so large that the named shells are a poor description. Most metals' empty p shells aren't projected on, so their neighbours' counts and shares take in part of that weight."]}, "run_times": {"this_property": ["Our DFT code, r²SCAN+rVV10 single point with density of states (12 atoms, 5×5×5 k-mesh, 10×10×10 k-mesh for the density of states): 50 s on 16 vCPUs (AMD EPYC)."]}}